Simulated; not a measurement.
{"formula": "RbMgF3", "space_group": "P6_3/mmc", "property": "point defect", "of": {"defect": "interstitial Rb"}, "method": {"name": "HSE06 supercell at one k-point, with the atoms held where r²SCAN left them after a search in PBEsol, and corrected for its size", "program": "VASP 6.6.1, with our DFT code for the band gap and the permittivities, and pydefect 0.10.1 for the correction"}, "notes": ["Charges from +1 to −1 were calculated, in a supercell of 90 atoms whose images lie 10.1 Å apart. There, at one mean-value k-point, away from Γ, VASP relaxed seven defect structures with PBEsol, and then, with r²SCAN, the best at each charge that the defect held. A relaxation stops, often at its first step in the second functional, once it is predicted to gain under 4 meV more in the first or 8 meV in the second, and that gain is counted. One that runs out of steps may have up to 50 meV left. The size correction (after Kumagai and Oba) uses a static permittivity of 5.6 to 6.0 by axis.", "Only its likeliest places were calculated, so a lower one may have been missed. Only the nearest neighbours are listed, so longer bonds may be left out.", "The remaining notes are on the crystal's structure and ground state.", "The gap of a halide in r²SCAN is typically 25 to 35% too narrow, by our tests."], "caution": "Some of these results are doubtful; see the notes after them.", "values": {"host_band_gap_eV": 9.3, "stable_charges": null, "transition_levels": [{"charges": "+1/0", "above_valence_band_eV": null, "below_conduction_band_eV": null}]}, "structure": {"cell": {"a": 5.827, "c": 14.191}, "sites": [["Rb", "2b", 0, 0, 0.25], ["Rb", "4f", "1/3", "2/3", 0.0977], ["Mg", "2a", 0, 0, 0], ["Mg", "4f", "1/3", "2/3", 0.6528], ["F", "6h", 0.5202, 0.0404, 0.25], ["F", "12k", 0.1659, 0.3318, 0.5797]], "relaxed_in": "r²SCAN", "starting_structure": "a calculated one from the Materials Project"}, "ground_state": {"method": "r²SCAN", "program": "our DFT code", "energy_above_hull_meV_per_atom": 0, "magnetic_order": "none"}, "notes_on_the_results": {"notes": ["VASP then ran HSE06 on two of the defect's structures and on the perfect cell, with the atoms held. Those are the states that were stable in r²SCAN or might become so, and the hybrid hasn't tested any other charge. The valence-band top is the perfect cell's highest level, moved by r²SCAN's step from its k-point to the true top, and the gap of 9.3 eV is HSE06's by our DFT code.", "The study in r²SCAN has these doubts. A separate search, for the crystal's doping limits, found this defect lower, with a formation energy at the valence-band top of −2.45 eV at a charge of +2. So which charges are stable isn't settled, nor is any level or energy that this undercuts. The hybrid ran only on its structures, so a level beside a charge of +2 isn't settled here either.", "As the Fermi level rises through the gap, the defect's charge seems to go from +1 to 0. (+1/0) isn't settled: at a charge of 0, the search for a trapped electron found only one that has at most a quarter of its orbital on any one atom, and whose depth this method can't give. Such a carrier can still be a small polaron that one atom shares with its neighbours. By r²SCAN or r²SCAN+rVV10, with the self-interaction taken out, most that we examined had over two thirds of their orbital on seven atoms. It isn't known whether the defect can turn negative.", "Counting from the valence-band top, the study from r²SCAN's energies, in the same gap, has (+1/0) not settled.", "At a charge of +1, it has 3 F at 2.31 to 2.74 Å and 1 Rb at 2.75 Å, and one Rb atom has moved 1.0 Å away from it.", "These further numbers aren't settled. By HSE06's own states, at +1 and 0, (+1/0) lies 0.02 eV inside the conduction band. The energy of an electron in a wide orbital depends on the cell. At its one k-point, the perfect crystal's lowest empty level lies 0.45 eV above the conduction-band bottom, and the electron gains up to 0.10 eV by exchange with itself.", "HSE06 often makes so wide a gap too narrow, by a few tenths of an eV or, in the widest, by over 2 eV, so levels may lie further from one edge or both than is given, and one just inside the true gap may be missed.", "Another form of this crystal is 4 meV per atom lower, so this one may be unstable to a distortion that this supercell can't hold."], "on_the_method": {"known_error": "This sort of defect wasn't checked systematically, but donors' levels deeper than 0.1 eV were 0.3 eV from measured ones on average, and anion vacancies' 0.5 eV."}}, "run_times": {"this_property": ["Our DFT code, r²SCAN single point (30 atoms, 32 k-points): 17 s on 4 vCPUs (AMD EPYC).", "Our DFT code, HSE06 single point (30 atoms, 32 k-points): 97 s on 16 vCPUs (AMD EPYC).", "Our DFT code, r²SCAN single point with band energies (30 atoms, 50 k-points, bands at 4 k-points): 20 s on 4 vCPUs (AMD EPYC).", "Our DFT code, r²SCAN DFPT Γ-point phonons, permittivity and Born charges with their ground state (30 atoms, 32 k-points, further k-points of its own for the field's response): 47 s on 16 vCPUs (AMD EPYC).", "pydefect, finite-size charge corrections, 13 runs: 2 to 3 s each on 4 vCPUs, summing to 30 s.", "Its runs, timed or not, include those on the perfect crystal, and the semilocal search for the defect's structures."]}}